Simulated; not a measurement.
{"material": "amorphous SiO₂/largely crystalline HfO₂ with an oxide layer of 75% Ti and 25% Hg", "family": "dipole layers between amorphous silica and largely crystalline hafnia", "design": {"dopant": "Ti", "codopant": "Hg", "share": 25}, "added_cations_1e14_per_cm2": {"Hg": 1.81, "Ti": 5.44}, "method": "Learned potentials made this structure. NEP89 quenched the two films, and PET-MAD relaxed them, and then, with every mass set to 25 u, melted the middle of the stack at 5000 K, held it at 3200 K for 4.5 ps, cooled it to 1400 K in 9 ps and then to 100 K, and relaxed it. r²SCAN at 500 eV (PAW, Γ point, dipole correction) then relaxed it for up to 12 steps, towards 0.12 eV/Å. Atoms tagged 0 stayed where the potentials put them, and those tagged 2 moved as one body. The undoped stacks' and crystalline oxides' values were calculated beforehand in the DFT code, with the same PAW files. A threshold shift is the vacuum step of a blank, which is the same stack with a layer of HfO₂, less this stack's.", "check_against_measurements": "This method missed its check: for six elements, differences between mean shifts were 0.32 V off, where 0.25 was allowed and predicting no change gives 0.44. That supports a large change's direction, and not its size. The other quantities are unchecked. No measured shift was compared for Hg. Measured with Ti alone, in other stacks: about +0.25 V for 1 nm of its oxide (Maeng et al., Applied Physics Letters 96, 082905, 2010).", "limits": "There is no silicon channel, gate metal or fixed charge, and the layer was put at the interface by hand. The potentials have no explicit long-range electrostatics. PET-MAD's energies favour large dipoles more than r²SCAN's do, so it probably exaggerates differences between layers. The slab's free faces can set its gap. The melt's height is fixed by an assumed volume for each oxide, which the added thickness mostly repeats.", "note": "This is one small glass. Its step scatters from glass to glass by 0.6 to 1.2 V, depending on the layer, so only the mean of many is a prediction. A state's shares are as the DFT code divides it among the atoms, and another division would give other shares.", "zero_of_the_shifts": "The blank only adds HfO₂ to HfO₂, which should shift nothing, yet its vacuum step lies 0.26 ± 0.05 V from that of the stack with no layer, for an unknown cause. So the zero of these shifts is unsure by about that much, and those from the blank were mostly more negative than the measured ones.", "threshold_shift_of_all_cells_V": {"mean": -0.39, "standard_error": 0.068, "cells": 112, "mean_from_the_stack_with_no_layer": -0.12}, "r2SCAN": {"vacuum_step_hafnia_less_silica_eV": 0.89, "slab_gap_eV": 0.635, "highest_filled_state_shares": {"O": 0.94, "Si": 0.0, "Hf": 0.05, "Ti": 0.0, "Hg": 0.0}, "lowest_empty_state_shares": {"O": 0.47, "Si": 0.04, "Hf": 0.0, "Ti": 0.0, "Hg": 0.48}, "threshold_shift_V": -1.624, "largest_force_left_eV_per_angstrom": 0.117, "dopants": {"Hg": {"effective_coordination_number": 2.78, "oxygen_bond_angstrom": 2.154, "share_of_its_oxygens_on_Si": 0.33, "share_of_its_oxygens_on_Hf": 0.5}, "Ti": {"effective_coordination_number": 4.11, "oxygen_bond_angstrom": 1.851, "share_of_its_oxygens_on_Si": 0.29, "share_of_its_oxygens_on_Hf": 0.57}}, "Si_O_Si_bridges": 42, "oxygens_on_one_Si": 12, "O_O_bonds": 0}, "structure_from_the_learned_potentials": {"cell_angstrom": [10.5, 10.5, 29.0], "elements": "O O Si O O O O O O O Si O O O Si Si O O Si Si O O Si Si O O Si O Si Si O Si Si Si Si Si O Si Si O Si O Si O O O O O Si O O O O O O Si O O O O O O O Si O O Si O O O O O O Hf Hf Hf O O O Hf O O O O O Hf O O O Hf Hf Hf O O O Hf O O O O O Hf O O O O O O O Hf O O O O Hf O Hf O O Hf Hf O O O Hf O O O O O Hf O Hf Hf Hf Hf O Hf O O O Hf O Hf Ti O O O O O O Ti O Ti O Ti O O Hg Ti O O Ti Hg O O", "tags": "1010001011010010111101101000001110001111111110101111000010000010000101112211222121112211111212222121121221212212111112122111222222211112111222211111111111111111111111", "positions_angstrom": [[8.4, 9.031, 10.003], [10.096, 2.97, 6.129], [1.081, 9.666, 11.34], [10.276, 7.886, 8.252], [8.275, 9.634, 7.609], [0.673, 5.413, 7.371], [8.211, 4.572, 10.507], [6.567, 9.819, 5.464], [1.087, 6.304, 9.811], [1.19, 0.425, 12.315], [7.968, 6.648, 6.478], [6.29, 6.073, 13.014], [10.433, 0.871, 7.674], [6.603, 4.826, 8.47], [6.368, 7.25, 11.943], [10.237, 1.318, 6.119], [1.236, 1.903, 15.81], [6.716, 5.022, 15.431], [7.249, 1.152, 13.259], [2.118, 5.47, 10.742], [8.426, 7.992, 5.622], [3.734, 2.241, 11.205], [5.074, 2.866, 11.932], [3.906, 7.888, 8.028], [3.407, 6.394, 11.046], [9.047, 0.356, 5.494], [1.273, 0.52, 8.504], [5.052, 3.951, 6.648], [8.095, 9.594, 5.996], [8.754, 8.41, 8.561], [5.731, 3.857, 10.791], [3.714, 7.982, 11.026], [3.121, 2.688, 9.789], [2.573, 0.771, 5.965], [4.541, 2.48, 7.099], [5.128, 10.182, 6.129], [2.409, 8.747, 11.592], [0.356, 3.924, 12.636], [8.626, 9.244, 11.63], [7.683, 8.105, 12.272], [6.704, 4.958, 10.095], [5.035, 8.212, 11.938], [3.155, 0.299, 19.197], [2.654, 4.221, 9.856], [4.671, 3.737, 13.216], [2.347, 10.496, 7.4], [6.012, 1.58, 12.229], [4.578, 6.407, 7.879], [9.181, 3.346, 10.079], [10.333, 3.283, 11.22], [6.41, 6.494, 10.497], [8.508, 1.868, 10.126], [7.896, 7.128, 8.047], [5.435, 1.147, 6.811], [3.135, 2.264, 6.303], [9.962, 4.317, 7.091], [8.198, 0.161, 12.296], [4.354, 2.448, 8.706], [2.32, 7.533, 7.789], [6.473, 6.124, 6.121], [8.878, 5.3, 6.368], [1.109, 0.936, 5.284], [4.061, 8.496, 9.517], [0.96, 6.769, 8.264], [9.624, 3.639, 8.538], [4.681, 8.892, 7.014], [5.628, 5.337, 7.272], [1.879, 1.842, 9.222], [3.78, 10.468, 5.205], [10.208, 8.91, 11.776], [5.23, 6.44, 17.553], [1.01, 10.0, 9.731], [5.763, 5.663, 21.784], [7.018, 2.161, 23.366], [3.456, 7.544, 18.308], [6.033, 1.886, 19.456], [8.486, 5.665, 21.971], [5.763, 2.161, 21.784], [5.726, 0.412, 23.741], [5.496, 5.558, 19.475], [5.724, 7.418, 23.74], [4.001, 6.31, 14.564], [7.439, 2.986, 18.691], [7.822, 8.332, 15.793], [0.471, 3.913, 23.732], [9.602, 7.413, 22.259], [1.983, 3.56, 20.037], [5.141, 7.512, 20.076], [7.058, 0.208, 19.868], [0.463, 6.404, 16.514], [6.635, 10.057, 16.429], [7.02, 9.16, 23.366], [9.098, 7.986, 20.084], [3.238, 2.164, 21.98], [5.766, 9.158, 21.782], [9.6, 3.913, 22.258], [0.472, 0.412, 23.733], [0.358, 10.336, 17.588], [8.488, 9.162, 21.972], [2.823, 1.53, 18.176], [7.453, 5.709, 18.742], [4.35, 7.416, 22.27], [9.986, 8.013, 17.614], [8.167, 7.411, 23.789], [2.912, 3.913, 23.792], [6.819, 8.561, 18.048], [5.724, 3.915, 23.741], [8.939, 5.541, 16.517], [8.165, 3.913, 23.784], [1.762, 9.162, 23.366], [10.306, 2.482, 18.09], [0.47, 7.413, 23.733], [4.403, 0.595, 20.153], [6.796, 0.361, 14.565], [8.991, 4.126, 18.289], [2.282, 7.268, 16.79], [0.773, 2.014, 19.756], [0.514, 5.657, 21.776], [4.756, 9.655, 15.894], [1.764, 5.661, 23.364], [7.019, 5.663, 23.365], [1.453, 4.825, 15.691], [8.489, 0.255, 16.852], [9.854, 0.4, 20.176], [9.601, 0.414, 22.26], [3.235, 9.166, 21.98], [2.911, 0.414, 23.795], [3.236, 5.665, 21.978], [0.51, 2.161, 21.778], [8.167, 0.412, 23.787], [4.352, 0.414, 22.271], [1.714, 7.678, 19.53], [7.185, 6.682, 16.96], [0.188, 9.134, 19.412], [7.088, 8.812, 20.005], [4.352, 3.916, 22.269], [3.47, 9.58, 18.193], [3.72, 0.838, 16.474], [3.761, 2.643, 15.587], [0.512, 9.158, 21.778], [8.484, 2.162, 21.972], [1.764, 2.163, 23.364], [2.91, 7.413, 23.793], [1.495, 5.417, 19.875], [9.595, 8.988, 16.11], [5.032, 3.715, 20.031], [2.524, 10.355, 14.831], [9.746, 4.495, 13.656], [10.165, 0.102, 14.92], [1.41, 5.072, 12.13], [8.944, 2.968, 16.163], [5.279, 5.199, 14.215], [9.794, 3.864, 20.165], [1.122, 0.771, 14.135], [3.385, 5.719, 19.199], [2.138, 3.329, 15.133], [1.3, 2.824, 13.454], [7.833, 2.624, 13.71], [3.276, 8.269, 14.791], [8.38, 3.985, 14.87], [5.526, 1.062, 17.511], [0.335, 5.394, 18.3], [10.033, 1.226, 16.738], [6.799, 1.406, 9.124], [1.782, 0.152, 20.003], [0.006, 7.826, 15.122]]}, "structure_after_r2SCAN": {"cell_angstrom": [10.5, 10.5, 29.0], "elements": "O O Si O O O O O O O Si O O O Si Si O O Si Si O O Si Si O O Si O Si Si O Si Si Si Si Si O Si Si O Si O Si O O O O O Si O O O O O O Si O O O O O O O Si O O Si O O O O O O Hf Hf Hf O O O Hf O O O O O Hf O O O Hf Hf Hf O O O Hf O O O O O Hf O O O O O O O Hf O O O O Hf O Hf O O Hf Hf O O O Hf O O O O O Hf O Hf Hf Hf Hf O Hf O O O Hf O Hf Ti O O O O O O Ti O Ti O Ti O O Hg Ti O O Ti Hg O O", "tags": "1010001011010010111101101000001110001111111110101111000010000010000101112211222121112211111212222121121221212212111112122111222222211112111222211111111111111111111111", "positions_angstrom": [[8.399, 9.002, 9.996], [10.096, 2.97, 6.129], [1.106, 9.601, 11.27], [10.276, 7.886, 8.252], [8.275, 9.634, 7.609], [0.673, 5.413, 7.371], [8.212, 4.573, 10.505], [6.567, 9.819, 5.464], [1.099, 6.307, 9.804], [1.296, 0.41, 12.136], [7.968, 6.648, 6.478], [6.396, 5.991, 12.911], [10.433, 0.871, 7.674], [6.603, 4.826, 8.47], [6.408, 7.255, 11.943], [10.237, 1.318, 6.119], [1.249, 1.792, 15.54], [6.838, 4.892, 15.334], [7.328, 1.158, 13.17], [2.151, 5.468, 10.696], [8.426, 7.992, 5.622], [3.765, 2.238, 11.174], [5.072, 2.883, 11.944], [3.906, 7.888, 8.028], [3.471, 6.351, 10.966], [9.047, 0.356, 5.494], [1.273, 0.52, 8.504], [5.052, 3.951, 6.648], [8.095, 9.594, 5.996], [8.754, 8.41, 8.561], [5.713, 3.914, 10.793], [3.749, 7.944, 11.007], [3.085, 2.694, 9.806], [2.573, 0.771, 5.965], [4.541, 2.48, 7.099], [5.128, 10.182, 6.129], [2.403, 8.647, 11.528], [0.47, 3.82, 12.562], [8.655, 9.247, 11.601], [7.691, 8.149, 12.283], [6.723, 5.016, 10.101], [5.048, 8.175, 11.945], [3.356, -0.058, 18.972], [2.667, 4.227, 9.774], [4.608, 3.722, 13.207], [2.347, 10.496, 7.4], [6.038, 1.599, 12.148], [4.578, 6.407, 7.879], [9.158, 3.327, 10.066], [10.342, 3.22, 11.156], [6.453, 6.558, 10.454], [8.387, 1.892, 9.981], [7.896, 7.128, 8.047], [5.435, 1.147, 6.811], [3.135, 2.264, 6.303], [9.962, 4.317, 7.091], [8.263, 0.209, 12.159], [4.354, 2.448, 8.706], [2.32, 7.533, 7.789], [6.473, 6.124, 6.121], [8.878, 5.3, 6.368], [1.109, 0.936, 5.284], [4.096, 8.494, 9.508], [0.96, 6.769, 8.264], [9.624, 3.639, 8.538], [4.681, 8.892, 7.014], [5.628, 5.337, 7.272], [1.88, 1.838, 9.216], [3.78, 10.468, 5.205], [10.231, 8.878, 11.733], [5.414, 6.174, 17.346], [1.029, 9.939, 9.662], [5.965, 5.284, 21.551], [7.22, 1.782, 23.132], [3.656, 7.212, 18.143], [6.245, 1.566, 19.319], [8.688, 5.286, 21.737], [5.966, 1.783, 21.55], [5.928, 0.034, 23.507], [5.663, 5.196, 19.266], [5.926, 7.039, 23.506], [4.174, 6.284, 14.464], [7.638, 2.688, 18.579], [7.993, 8.08, 15.566], [0.673, 3.535, 23.498], [9.804, 7.035, 22.025], [2.186, 3.199, 19.817], [5.257, 7.14, 19.856], [7.29, -0.114, 19.706], [0.668, 6.147, 16.303], [6.827, 9.794, 16.237], [7.222, 8.781, 23.132], [9.303, 7.637, 19.834], [3.44, 1.785, 21.746], [5.968, 8.78, 21.548], [9.802, 3.535, 22.024], [0.674, 0.034, 23.499], [0.582, 10.056, 17.329], [8.69, 8.784, 21.738], [2.996, 1.194, 17.981], [7.628, 5.391, 18.53], [4.552, 7.037, 22.036], [10.161, 7.729, 17.386], [8.369, 7.033, 23.555], [3.114, 3.535, 23.558], [6.999, 8.298, 17.856], [5.926, 3.537, 23.507], [9.124, 5.301, 16.267], [8.367, 3.535, 23.55], [1.965, 8.784, 23.132], [10.505, 2.178, 17.886], [0.672, 7.034, 23.499], [4.61, 0.23, 19.919], [6.93, 0.302, 14.438], [9.172, 3.824, 18.113], [2.448, 7.036, 16.613], [1.002, 1.652, 19.53], [0.716, 5.279, 21.542], [4.976, 9.419, 15.616], [1.966, 5.282, 23.131], [7.221, 5.285, 23.132], [1.769, 4.652, 15.442], [8.686, -0.046, 16.63], [10.061, 0.032, 19.927], [9.803, 0.036, 22.026], [3.438, 8.787, 21.746], [3.113, 0.035, 23.561], [3.438, 5.286, 21.745], [0.712, 1.783, 21.544], [8.369, 0.033, 23.554], [4.554, 0.036, 22.037], [1.919, 7.312, 19.341], [7.366, 6.456, 16.816], [0.396, 8.784, 19.21], [7.302, 8.506, 19.825], [4.554, 3.537, 22.035], [3.696, 9.26, 17.931], [3.973, 0.555, 16.309], [3.91, 2.344, 15.421], [0.715, 8.78, 21.544], [8.686, 1.784, 21.738], [1.967, 1.784, 23.13], [3.112, 7.035, 23.559], [1.69, 5.049, 19.643], [9.768, 8.718, 15.89], [5.192, 3.358, 19.826], [2.645, 10.209, 14.682], [9.91, 4.361, 13.627], [10.308, -0.158, 14.678], [1.463, 5.024, 12.061], [8.998, 2.74, 16.056], [5.401, 5.145, 14.168], [10.015, 3.535, 19.932], [1.236, 0.614, 13.991], [3.568, 5.33, 18.917], [2.357, 3.121, 14.911], [1.491, 2.718, 13.225], [7.896, 2.626, 13.555], [3.257, 8.149, 14.678], [8.532, 3.893, 14.844], [5.75, 0.771, 17.34], [0.528, 5.074, 18.046], [10.221, 0.945, 16.558], [6.471, 1.865, 9.435], [1.995, -0.237, 19.782], [0.209, 7.572, 14.898]]}, "run_times": ["melt and quench of 2 cells with the learned potential PET-MAD, 64 runs (166 atoms): 3,304 to 5,383 s each on 4 vCPUs (AMD EPYC, Intel Xeon).", "r²SCAN relaxation, 123 runs (166 atoms): 114 to 1,283 s each on 16 vCPUs (AMD EPYC, Intel Xeon).", "HSE06 single point, 4 runs (166 atoms): 434 to 530 s each on 16 vCPUs (AMD EPYC)."]}